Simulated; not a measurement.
{"material": "amorphous Si₀.₈Sn₀.₂O₁.₂₂N₀.₅₂ on GaN", "family": "amorphous insulators on GaN and silicon carbide", "design": {"channel": "GaN", "host": "Si", "guest": "Sn", "share": 0.2, "nitrogen": 0.3}, "what": "one periodic stack of amorphous Si₀.₈Sn₀.₂O₁.₂₂N₀.₅₂ and GaN(0001), with two interfaces", "formula": "Ga120Sn9H18N146O60Si36", "method": "Quenched from the melt with the learned potential PET-MAD, and partly relaxed in r²SCAN with the channel's inner planes held. The barriers use this stack's line-up, HSE06 edges for the channel, and dielectric-dependent PBE0 edges for the vibrating glass. The channel is two mirrored halves, whose backs are capped with hydrogen and face each other across a gap.", "check_against_measurements": {"summary": "Barriers for holes were compared with 18 photoemission values from three groups, mostly of simple oxides on GaN. A change of insulator within one group's values was 0.63 eV off, against 1.03 eV for predicting no change, but among the metal oxides alone it was hardly better than predicting no change. Barriers for electrons failed the same check (1.6 eV off, no better than no change), and oxynitrides, the interface's own dipole and the other properties are unchecked.", "properties": {"barrier for holes": {"bar": "missed, with an error in a change of 0.63 eV, where 0.5 was allowed and predicting no change gives 1.03", "least_change_taken_as_resolved": "0.65 eV"}}, "failed": {"barrier for electrons": "an error in a change of 1.63 eV, against a bar of 0.50 and 1.60 for predicting no change"}}, "known_limit": "Against 12 measured cases on GaN and SiC, ten of this method's conduction edges were within about 0.8 eV, as often high as low. MgO's was about 3 eV too low, and that of an oxide of Al and Ti 1.5 eV too high. So a change in the barrier for electrons between insulators was no better than predicting none.", "caveats": ["By our own rule, a cell is partly crystallised if its cations' strongest Bragg peak is over half a perfect crystal's. Glassy ones have 0.15 to 0.4 of it, and some lie between.", "The hybrid's gaps of these glasses can miss those of real films by about 2 eV either way. Silica's is 9.9 eV against a measured 8.9 (Afanas'ev and Stesmans, 2000), and MgO's barriers on GaN are 2.3 eV for holes and 0.1 for electrons, against a measured 1.2 and 2.8 (Supardan and colleagues, 2019)."], "against_photoemission": "This very pair wasn't compared. In the check's SiO₂ on GaN, the barrier for holes is within 0.1 eV of the median of 2 series of measurements (whose values span 1.2 eV). Nitrogen moves the valence edge, and this design may miss by another amount.", "quench_ps": 13.8, "partly_crystallised": false, "strongest_bragg_peak_of_the_cations": 0.178, "barriers_ev": {"electrons": null, "holes": null}, "r2scan_gap_at_one_k_point_ev": 0.184, "largest_force_left_ev_angstrom": 0.05, "structure_from_learned_potential": {"lattice_angstrom": [[9.567, 5.524, 0.0], [-9.567, 5.524, 0.0], [0.0, 0.0, 48.072]], "sites_fractional": [["Ga", 0.0002, 0.4965, 0.5807], ["Ga", 0.1697, 0.8318, 0.5834], ["Ga", 0.0015, 0.0034, 0.5831], ["Ga", 0.1707, 0.3323, 0.5795], ["Ga", 0.338, 0.6688, 0.5826], ["Ga", 0.3357, 0.168, 0.5839], ["Ga", 0.5081, 0.5035, 0.5854], ["Ga", 0.6695, 0.8337, 0.581], ["Ga", 0.4989, 0.9963, 0.5853], ["Ga", 0.6667, 0.3318, 0.5849], ["Ga", 0.8366, 0.6624, 0.5865], ["Ga", 0.8365, 0.1668, 0.5842], ["N", 0.1715, 0.6686, 0.5695], ["N", 0.3328, 0.9992, 0.5705], ["N", 0.1692, 0.1651, 0.569], ["N", 0.3396, 0.503, 0.5707], ["N", 0.5002, 0.8343, 0.5694], ["N", 0.5, 0.3348, 0.5703], ["N", 0.6754, 0.6677, 0.57], ["N", 0.8362, 0.0012, 0.5699], ["N", 0.6658, 0.1637, 0.5716], ["N", 0.8324, 0.4972, 0.5698], ["N", 0.002, 0.833, 0.5728], ["N", 0.0032, 0.3312, 0.5688], ["Ga", 0.1678, 0.6674, 0.5291], ["Ga", 0.3336, 0.0002, 0.5299], ["Ga", 0.1675, 0.1658, 0.5289], ["Ga", 0.3357, 0.5013, 0.5295], ["Ga", 0.4998, 0.8342, 0.5292], ["Ga", 0.5001, 0.3339, 0.5301], ["Ga", 0.6681, 0.6659, 0.5299], ["Ga", 0.8338, 0.0007, 0.5294], ["Ga", 0.6662, 0.1665, 0.5305], ["Ga", 0.8319, 0.4996, 0.5297], ["Ga", 0.9994, 0.8323, 0.5304], ["Ga", 0.9996, 0.3326, 0.5287], ["N", 0.0, 0.5, 0.5163], ["N", 0.1667, 0.8333, 0.5163], ["N", 0.0, 0.0, 0.5163], ["N", 0.1667, 0.3333, 0.5163], ["N", 0.3333, 0.6667, 0.5163], ["N", 0.3333, 0.1667, 0.5163], ["N", 0.5, 0.5, 0.5163], ["N", 0.6667, 0.8333, 0.5163], ["N", 0.5, 0.0, 0.5163], ["N", 0.6667, 0.3333, 0.5163], ["N", 0.8333, 0.6667, 0.5163], ["N", 0.8333, 0.1667, 0.5163], ["Ga", 0.0, 0.5, 0.4756], ["Ga", 0.1667, 0.8333, 0.4756], ["Ga", 0.0, 0.0, 0.4756], ["Ga", 0.1667, 0.3333, 0.4756], ["Ga", 0.3333, 0.6667, 0.4756], ["Ga", 0.3333, 0.1667, 0.4756], ["Ga", 0.5, 0.5, 0.4756], ["Ga", 0.6667, 0.8333, 0.4756], ["Ga", 0.5, 0.0, 0.4756], ["Ga", 0.6667, 0.3333, 0.4756], ["Ga", 0.8333, 0.6667, 0.4756], ["Ga", 0.8333, 0.1667, 0.4756], ["N", 0.1667, 0.6667, 0.4623], ["N", 0.3333, 1.0, 0.4623], ["N", 0.1667, 0.1667, 0.4623], ["N", 0.3333, 0.5, 0.4623], ["N", 0.5, 0.8333, 0.4623], ["N", 0.5, 0.3333, 0.4623], ["N", 0.6667, 0.6667, 0.4623], ["N", 0.8333, 1.0, 0.4623], ["N", 0.6667, 0.1667, 0.4623], ["N", 0.8333, 0.5, 0.4623], ["N", 0.0, 0.8333, 0.4623], ["N", 1.0, 0.3333, 0.4623], ["Ga", 0.1667, 0.6667, 0.4216], ["Ga", 0.3333, 1.0, 0.4216], ["Ga", 0.1667, 0.1667, 0.4216], ["Ga", 0.3333, 0.5, 0.4216], ["Ga", 0.5, 0.8333, 0.4216], ["Ga", 0.5, 0.3333, 0.4216], ["Ga", 0.6667, 0.6667, 0.4216], ["Ga", 0.8333, 1.0, 0.4216], ["Ga", 0.6667, 0.1667, 0.4216], ["Ga", 0.8333, 0.5, 0.4216], ["Ga", 0.0, 0.8333, 0.4216], ["Ga", 1.0, 0.3333, 0.4216], ["N", 0.0, 0.5, 0.4083], ["N", 0.1667, 0.8333, 0.4083], ["N", 0.0, 0.0, 0.4083], ["N", 0.1667, 0.3333, 0.4083], ["N", 0.3333, 0.6667, 0.4083], ["N", 0.3333, 0.1667, 0.4083], ["N", 0.5, 0.5, 0.4083], ["N", 0.6667, 0.8333, 0.4083], ["N", 0.5, 0.0, 0.4083], ["N", 0.6667, 0.3333, 0.4083], ["N", 0.8333, 0.6667, 0.4083], ["N", 0.8333, 0.1667, 0.4083], ["Ga", 0.0, 0.5, 0.3676], ["Ga", 0.1667, 0.8333, 0.3676], ["Ga", 0.0, 0.0, 0.3676], ["Ga", 0.1667, 0.3333, 0.3676], ["Ga", 0.3333, 0.6667, 0.3676], ["Ga", 0.3333, 0.1667, 0.3676], ["Ga", 0.5, 0.5, 0.3676], ["Ga", 0.6667, 0.8333, 0.3676], ["Ga", 0.5, 0.0, 0.3676], ["Ga", 0.6667, 0.3333, 0.3676], ["Ga", 0.8333, 0.6667, 0.3676], ["Ga", 0.8333, 0.1667, 0.3676], ["N", 0.1667, 0.6667, 0.3542], ["N", 0.3333, 1.0, 0.3542], ["N", 0.1667, 0.1667, 0.3542], ["N", 0.3333, 0.5, 0.3542], ["N", 0.5, 0.8333, 0.3542], ["N", 0.5, 0.3333, 0.3542], ["N", 0.6667, 0.6667, 0.3542], ["N", 0.8333, 1.0, 0.3542], ["N", 0.6667, 0.1667, 0.3542], ["N", 0.8333, 0.5, 0.3542], ["N", 0.0, 0.8333, 0.3542], ["N", 1.0, 0.3333, 0.3542], ["H", 0.3333, 1.0, 0.333], ["H", 0.1667, 0.1667, 0.333], ["H", 0.3333, 0.5, 0.333], ["H", 0.5, 0.8333, 0.333], ["H", 0.6667, 0.6667, 0.333], ["H", 0.6667, 0.1667, 0.333], ["H", 0.8333, 0.5, 0.333], ["H", 0.0, 0.8333, 0.333], ["H", 1.0, 0.3333, 0.333], ["Ga", 0.0027, 0.5035, 0.9977], ["Ga", 0.1666, 0.8294, 0.9969], ["Ga", 0.9889, 0.9968, 0.0036], ["Ga", 0.1617, 0.3312, 1.0], ["Ga", 0.331, 0.6677, 0.9978], ["Ga", 0.3253, 0.1608, 0.0028], ["Ga", 0.4919, 0.4877, 1.0], ["Ga", 0.6525, 0.8219, 0.9999], ["Ga", 0.4952, 0.0035, 0.9977], ["Ga", 0.6613, 0.3307, 0.0003], ["Ga", 0.8286, 0.6629, 0.0065], ["Ga", 0.821, 0.1685, 0.9984], ["N", 0.166, 0.667, 0.0134], ["N", 0.3258, 0.9945, 0.0136], ["N", 0.159, 0.1632, 0.0148], ["N", 0.3302, 0.4989, 0.0123], ["N", 0.494, 0.835, 0.0127], ["N", 0.4936, 0.3253, 0.0146], ["N", 0.6588, 0.6578, 0.0137], ["N", 0.8206, 0.9955, 0.0129], ["N", 0.6589, 0.1649, 0.0145], ["N", 0.8329, 0.4984, 0.0129], ["N", 0.9981, 0.8311, 0.012], ["N", 0.994, 0.3321, 0.0117], ["Ga", 0.1672, 0.667, 0.0534], ["Ga", 0.3331, 0.9985, 0.0538], ["Ga", 0.1666, 0.1673, 0.0549], ["Ga", 0.3328, 0.5006, 0.0534], ["Ga", 0.4983, 0.8341, 0.0533], ["Ga", 0.4998, 0.3323, 0.0546], ["Ga", 0.6642, 0.6658, 0.0548], ["Ga", 0.8303, 0.0, 0.0538], ["Ga", 0.6652, 0.1654, 0.054], ["Ga", 0.8339, 0.4978, 0.0543], ["Ga", 0.0025, 0.8342, 0.0544], ["Ga", 0.9988, 0.3331, 0.0531], ["N", 0.0, 0.5, 0.0673], ["N", 0.1667, 0.8333, 0.0673], ["N", 0.0, 0.0, 0.0673], ["N", 0.1667, 0.3333, 0.0673], ["N", 0.3333, 0.6667, 0.0673], ["N", 0.3333, 0.1667, 0.0673], ["N", 0.5, 0.5, 0.0673], ["N", 0.6667, 0.8333, 0.0673], ["N", 0.5, 0.0, 0.0673], ["N", 0.6667, 0.3333, 0.0673], ["N", 0.8333, 0.6667, 0.0673], ["N", 0.8333, 0.1667, 0.0673], ["Ga", 0.0, 0.5, 0.1081], ["Ga", 0.1667, 0.8333, 0.1081], ["Ga", 0.0, 0.0, 0.1081], ["Ga", 0.1667, 0.3333, 0.1081], ["Ga", 0.3333, 0.6667, 0.1081], ["Ga", 0.3333, 0.1667, 0.1081], ["Ga", 0.5, 0.5, 0.1081], ["Ga", 0.6667, 0.8333, 0.1081], ["Ga", 0.5, 0.0, 0.1081], ["Ga", 0.6667, 0.3333, 0.1081], ["Ga", 0.8333, 0.6667, 0.1081], ["Ga", 0.8333, 0.1667, 0.1081], ["N", 0.1667, 0.6667, 0.1214], ["N", 0.3333, 1.0, 0.1214], ["N", 0.1667, 0.1667, 0.1214], ["N", 0.3333, 0.5, 0.1214], ["N", 0.5, 0.8333, 0.1214], ["N", 0.5, 0.3333, 0.1214], ["N", 0.6667, 0.6667, 0.1214], ["N", 0.8333, 1.0, 0.1214], ["N", 0.6667, 0.1667, 0.1214], ["N", 0.8333, 0.5, 0.1214], ["N", 0.0, 0.8333, 0.1214], ["N", 1.0, 0.3333, 0.1214], ["Ga", 0.1667, 0.6667, 0.1621], ["Ga", 0.3333, 1.0, 0.1621], ["Ga", 0.1667, 0.1667, 0.1621], ["Ga", 0.3333, 0.5, 0.1621], ["Ga", 0.5, 0.8333, 0.1621], ["Ga", 0.5, 0.3333, 0.1621], ["Ga", 0.6667, 0.6667, 0.1621], ["Ga", 0.8333, 1.0, 0.1621], ["Ga", 0.6667, 0.1667, 0.1621], ["Ga", 0.8333, 0.5, 0.1621], ["Ga", 0.0, 0.8333, 0.1621], ["Ga", 1.0, 0.3333, 0.1621], ["N", 0.0, 0.5, 0.1754], ["N", 0.1667, 0.8333, 0.1754], ["N", 0.0, 0.0, 0.1754], ["N", 0.1667, 0.3333, 0.1754], ["N", 0.3333, 0.6667, 0.1754], ["N", 0.3333, 0.1667, 0.1754], ["N", 0.5, 0.5, 0.1754], ["N", 0.6667, 0.8333, 0.1754], ["N", 0.5, 0.0, 0.1754], ["N", 0.6667, 0.3333, 0.1754], ["N", 0.8333, 0.6667, 0.1754], ["N", 0.8333, 0.1667, 0.1754], ["Ga", 0.0, 0.5, 0.2161], ["Ga", 0.1667, 0.8333, 0.2161], ["Ga", 0.0, 0.0, 0.2161], ["Ga", 0.1667, 0.3333, 0.2161], ["Ga", 0.3333, 0.6667, 0.2161], ["Ga", 0.3333, 0.1667, 0.2161], ["Ga", 0.5, 0.5, 0.2161], ["Ga", 0.6667, 0.8333, 0.2161], ["Ga", 0.5, 0.0, 0.2161], ["Ga", 0.6667, 0.3333, 0.2161], ["Ga", 0.8333, 0.6667, 0.2161], ["Ga", 0.8333, 0.1667, 0.2161], ["N", 0.1667, 0.6667, 0.2294], ["N", 0.3333, 1.0, 0.2294], ["N", 0.1667, 0.1667, 0.2294], ["N", 0.3333, 0.5, 0.2294], ["N", 0.5, 0.8333, 0.2294], ["N", 0.5, 0.3333, 0.2294], ["N", 0.6667, 0.6667, 0.2294], ["N", 0.8333, 1.0, 0.2294], ["N", 0.6667, 0.1667, 0.2294], ["N", 0.8333, 0.5, 0.2294], ["N", 0.0, 0.8333, 0.2294], ["N", 1.0, 0.3333, 0.2294], ["H", 0.3333, 1.0, 0.2506], ["H", 0.1667, 0.1667, 0.2506], ["H", 0.3333, 0.5, 0.2506], ["H", 0.5, 0.8333, 0.2506], ["H", 0.6667, 0.6667, 0.2506], ["H", 0.6667, 0.1667, 0.2506], ["H", 0.8333, 0.5, 0.2506], ["H", 0.0, 0.8333, 0.2506], ["H", 1.0, 0.3333, 0.2506], ["N", 0.0153, 0.5049, 0.6189], ["O", 0.2007, 0.1082, 0.871], ["Sn", 0.7859, 0.9843, 0.947], ["Si", 0.3755, 0.8182, 0.7025], ["O", 0.2767, 0.2614, 0.8222], ["O", 0.0178, 0.359, 0.6668], ["O", 0.9413, 0.0321, 0.7843], ["O", 0.3066, 0.8743, 0.7248], ["Si", 0.6556, 0.6386, 0.8669], ["O", 0.7409, 0.0882, 0.7745], ["O", 0.3171, 0.0515, 0.9151], ["O", 0.7533, 0.8427, 0.7038], ["Si", 0.5035, 0.4487, 0.932], ["O", 0.4686, 0.9927, 0.839], ["Si", 0.7127, 0.4683, 0.6989], ["O", 0.1568, 0.7446, 0.8135], ["O", 0.8058, 0.3924, 0.6903], ["O", 0.0385, 0.5063, 0.8635], ["O", 0.4773, 0.1355, 0.6829], ["O", 0.7079, 0.2498, 0.8524], ["O", 0.7022, 0.7527, 0.8912], ["O", 0.1199, 0.1191, 0.9197], ["O", 0.1598, 0.7801, 0.6265], ["N", 0.4468, 0.8856, 0.7718], ["O", 0.9773, 0.0141, 0.9637], ["Si", 0.7231, 0.71, 0.724], ["N", 0.1251, 0.1787, 0.6668], ["Si", 0.3271, 0.8232, 0.6382], ["O", 0.6449, 0.2107, 0.9132], ["O", 0.0914, 0.2354, 0.7198], ["O", 0.4878, 0.4266, 0.9645], ["Si", 0.5579, 0.1618, 0.8339], ["O", 0.689, 0.3334, 0.9631], ["N", 0.6393, 0.7913, 0.9609], ["N", 0.3534, 0.6738, 0.6268], ["O", 0.9136, 0.2148, 0.8185], ["N", 0.4505, 0.9757, 0.6242], ["O", 0.3333, 0.6567, 0.7059], ["Si", 0.3803, 0.549, 0.718], ["Si", 0.18, 0.1764, 0.634], ["N", 0.4554, 0.2208, 0.8486], ["Si", 0.8422, 0.8582, 0.7824], ["N", 0.3149, 0.1624, 0.6237], ["O", 0.6888, 0.7302, 0.8382], ["Si", 0.45, 0.8469, 0.8512], ["O", 0.2685, 0.4698, 0.7434], ["Sn", 0.9028, 0.3723, 0.8363], ["N", 0.5493, 0.5509, 0.6245], ["Si", 0.659, 0.874, 0.8945], ["O", 0.1636, 0.6469, 0.9123], ["Si", 0.6547, 0.8792, 0.6862], ["Sn", 0.4852, 0.1635, 0.6421], ["O", 0.855, 0.1891, 0.6213], ["Si", 0.2685, 0.1327, 0.8403], ["O", 0.5581, 0.7394, 0.667], ["Si", 0.3199, 0.0021, 0.9474], ["O", 0.0255, 0.0563, 0.6211], ["O", 0.1638, 0.291, 0.9628], ["Sn", 0.6247, 0.3419, 0.8878], ["Si", 0.183, 0.5926, 0.8822], ["O", 0.7505, 0.0234, 0.67], ["O", 0.1798, 0.9902, 0.8226], ["Si", 0.9961, 0.6263, 0.6368], ["N", 0.6738, 0.8343, 0.7914], ["Si", 0.1848, 0.6758, 0.9464], ["Sn", 0.1623, 0.4811, 0.6377], ["Si", 0.6492, 0.1891, 0.9473], ["O", 0.2108, 0.919, 0.7722], ["Si", 0.2104, 0.2557, 0.6973], ["N", 0.7002, 0.498, 0.8325], ["O", 0.3239, 0.4249, 0.6935], ["Si", 0.6699, 0.5001, 0.6368], ["Si", 0.4851, 0.7149, 0.941], ["N", 0.4562, 0.127, 0.7446], ["Si", 0.8094, 0.5713, 0.8027], ["O", 0.298, 0.1839, 0.7079], ["O", 0.8049, 0.8014, 0.7513], ["N", 0.1978, 0.8356, 0.9566], ["N", 0.4589, 0.5702, 0.9222], ["O", 0.5781, 0.3503, 0.7181], ["Si", 0.259, 0.1511, 0.9024], ["N", 0.0008, 0.313, 0.7672], ["O", 0.0437, 0.4432, 0.7158], ["Si", 0.3762, 0.4754, 0.8933], ["O", 0.6486, 0.4781, 0.9177], ["O", 0.6829, 0.4943, 0.7794], ["Si", 0.9703, 0.4517, 0.6878], ["N", 0.7759, 0.1495, 0.9595], ["N", 0.8463, 0.6285, 0.627], ["N", 0.9213, 0.7645, 0.7977], ["O", 0.0812, 0.5855, 0.7611], ["O", 0.5294, 0.8322, 0.916], ["O", 0.6435, 0.8324, 0.6181], ["Si", 0.907, 0.1616, 0.7865], ["Si", 0.1318, 0.1415, 0.9527], ["Sn", 0.4738, 0.4118, 0.8292], ["O", 0.8069, 0.3693, 0.7503], ["O", 0.599, 0.9022, 0.8664], ["N", 0.3363, 0.6803, 0.9582], ["O", 0.5848, 0.1968, 0.8013], ["Si", 0.1163, 0.8538, 0.8014], ["O", 0.2341, 0.4772, 0.8857], ["Si", 0.9461, 0.4414, 0.7697], ["O", 0.1887, 0.3287, 0.6198], ["Sn", 0.2404, 0.6419, 0.7921], ["O", 0.7995, 0.0049, 0.9063], ["N", 0.7298, 0.5282, 0.8606], ["Sn", 0.9277, 0.1394, 0.6529], ["Si", 0.572, 0.7117, 0.8153], ["N", 0.3808, 0.3248, 0.9063], ["O", 0.3059, 0.7366, 0.8667], ["O", 0.6365, 0.4688, 0.6695], ["N", 0.4846, 0.0563, 0.9591], ["Si", 0.5363, 0.6938, 0.6348], ["O", 0.2566, 0.1051, 0.9639], ["O", 0.545, 0.907, 0.7037], ["Si", 0.3546, 0.9528, 0.7555], ["O", 0.4811, 0.5559, 0.8031], ["O", 0.3197, 0.8267, 0.6713], ["Si", 0.1004, 0.3663, 0.7376], ["O", 0.0306, 0.5997, 0.6694], ["Sn", 0.6182, 0.299, 0.7644], ["Si", 0.4469, 0.19, 0.7121], ["N", 0.4806, 0.5242, 0.8646], ["O", 0.4606, 0.7593, 0.8251], ["N", 0.8975, 0.4749, 0.8023], ["O", 0.0465, 0.5509, 0.9611], ["N", 0.7936, 0.619, 0.7136], ["N", 0.6386, 0.3406, 0.6234], ["Si", 0.6087, 0.9334, 0.779], ["O", 0.5431, 0.6221, 0.7263]]}, "structure_after_r2scan": {"lattice_angstrom": [[9.567, 5.524, 0.0], [-9.567, 5.524, 0.0], [0.0, 0.0, 48.072]], "sites_fractional": [["Ga", 0.0015, 0.4969, 0.5812], ["Ga", 0.1714, 0.833, 0.5837], ["Ga", 0.0029, 0.0046, 0.5835], ["Ga", 0.1716, 0.3333, 0.5798], ["Ga", 0.3389, 0.6696, 0.583], ["Ga", 0.3367, 0.1689, 0.5842], ["Ga", 0.5094, 0.5045, 0.5857], ["Ga", 0.6711, 0.8344, 0.5813], ["Ga", 0.5007, 0.9977, 0.5855], ["Ga", 0.6684, 0.3333, 0.5853], ["Ga", 0.8385, 0.6633, 0.5867], ["Ga", 0.8376, 0.1679, 0.5843], ["N", 0.173, 0.6697, 0.5697], ["N", 0.3343, 0.0004, 0.5707], ["N", 0.1705, 0.1664, 0.5693], ["N", 0.3409, 0.5039, 0.5708], ["N", 0.5016, 0.835, 0.5697], ["N", 0.5013, 0.3359, 0.5705], ["N", 0.6767, 0.6683, 0.5702], ["N", 0.8376, 0.002, 0.57], ["N", 0.6672, 0.1651, 0.5717], ["N", 0.8345, 0.4983, 0.57], ["N", 0.0037, 0.8344, 0.5729], ["N", 0.0044, 0.3321, 0.5689], ["Ga", 0.168, 0.6675, 0.5293], ["Ga", 0.3337, 0.0003, 0.53], ["Ga", 0.1677, 0.1661, 0.529], ["Ga", 0.3358, 0.5015, 0.5296], ["Ga", 0.4998, 0.8343, 0.5294], ["Ga", 0.5003, 0.3341, 0.5302], ["Ga", 0.6684, 0.6661, 0.53], ["Ga", 0.834, 0.0008, 0.5295], ["Ga", 0.6663, 0.1666, 0.5306], ["Ga", 0.8322, 0.4996, 0.5298], ["Ga", 0.9997, 0.8326, 0.5305], ["Ga", 0.9997, 0.3328, 0.5289], ["N", 0.0, 0.5, 0.5163], ["N", 0.1667, 0.8333, 0.5163], ["N", 0.0, 0.0, 0.5163], ["N", 0.1667, 0.3333, 0.5163], ["N", 0.3333, 0.6667, 0.5163], ["N", 0.3333, 0.1667, 0.5163], ["N", 0.5, 0.5, 0.5163], ["N", 0.6667, 0.8333, 0.5163], ["N", 0.5, 0.0, 0.5163], ["N", 0.6667, 0.3333, 0.5163], ["N", 0.8333, 0.6667, 0.5163], ["N", 0.8333, 0.1667, 0.5163], ["Ga", 0.0, 0.5, 0.4756], ["Ga", 0.1667, 0.8333, 0.4756], ["Ga", 0.0, 0.0, 0.4756], ["Ga", 0.1667, 0.3333, 0.4756], ["Ga", 0.3333, 0.6667, 0.4756], ["Ga", 0.3333, 0.1667, 0.4756], ["Ga", 0.5, 0.5, 0.4756], ["Ga", 0.6667, 0.8333, 0.4756], ["Ga", 0.5, 0.0, 0.4756], ["Ga", 0.6667, 0.3333, 0.4756], ["Ga", 0.8333, 0.6667, 0.4756], ["Ga", 0.8333, 0.1667, 0.4756], ["N", 0.1667, 0.6667, 0.4623], ["N", 0.3333, 1.0, 0.4623], ["N", 0.1667, 0.1667, 0.4623], ["N", 0.3333, 0.5, 0.4623], ["N", 0.5, 0.8333, 0.4623], ["N", 0.5, 0.3333, 0.4623], ["N", 0.6667, 0.6667, 0.4623], ["N", 0.8333, 1.0, 0.4623], ["N", 0.6667, 0.1667, 0.4623], ["N", 0.8333, 0.5, 0.4623], ["N", 0.0, 0.8333, 0.4623], ["N", 1.0, 0.3333, 0.4623], ["Ga", 0.1667, 0.6667, 0.4216], ["Ga", 0.3333, 1.0, 0.4216], ["Ga", 0.1667, 0.1667, 0.4216], ["Ga", 0.3333, 0.5, 0.4216], ["Ga", 0.5, 0.8333, 0.4216], ["Ga", 0.5, 0.3333, 0.4216], ["Ga", 0.6667, 0.6667, 0.4216], ["Ga", 0.8333, 1.0, 0.4216], ["Ga", 0.6667, 0.1667, 0.4216], ["Ga", 0.8333, 0.5, 0.4216], ["Ga", 0.0, 0.8333, 0.4216], ["Ga", 1.0, 0.3333, 0.4216], ["N", 0.0, 0.5, 0.4083], ["N", 0.1667, 0.8333, 0.4083], ["N", 0.0, 0.0, 0.4083], ["N", 0.1667, 0.3333, 0.4083], ["N", 0.3333, 0.6667, 0.4083], ["N", 0.3333, 0.1667, 0.4083], ["N", 0.5, 0.5, 0.4083], ["N", 0.6667, 0.8333, 0.4083], ["N", 0.5, 0.0, 0.4083], ["N", 0.6667, 0.3333, 0.4083], ["N", 0.8333, 0.6667, 0.4083], ["N", 0.8333, 0.1667, 0.4083], ["Ga", 0.0, 0.5, 0.3676], ["Ga", 0.1667, 0.8333, 0.3676], ["Ga", 0.0, 0.0, 0.3676], ["Ga", 0.1667, 0.3333, 0.3676], ["Ga", 0.3333, 0.6667, 0.3676], ["Ga", 0.3333, 0.1667, 0.3676], ["Ga", 0.5, 0.5, 0.3676], ["Ga", 0.6667, 0.8333, 0.3676], ["Ga", 0.5, 0.0, 0.3676], ["Ga", 0.6667, 0.3333, 0.3676], ["Ga", 0.8333, 0.6667, 0.3676], ["Ga", 0.8333, 0.1667, 0.3676], ["N", 0.1667, 0.6667, 0.3542], ["N", 0.3333, 1.0, 0.3542], ["N", 0.1667, 0.1667, 0.3542], ["N", 0.3333, 0.5, 0.3542], ["N", 0.5, 0.8333, 0.3542], ["N", 0.5, 0.3333, 0.3542], ["N", 0.6667, 0.6667, 0.3542], ["N", 0.8333, 1.0, 0.3542], ["N", 0.6667, 0.1667, 0.3542], ["N", 0.8333, 0.5, 0.3542], ["N", 0.0, 0.8333, 0.3542], ["N", 1.0, 0.3333, 0.3542], ["H", 0.3333, 1.0, 0.333], ["H", 0.1667, 0.1667, 0.333], ["H", 0.3333, 0.5, 0.333], ["H", 0.5, 0.8333, 0.333], ["H", 0.6667, 0.6667, 0.333], ["H", 0.6667, 0.1667, 0.333], ["H", 0.8333, 0.5, 0.333], ["H", 0.0, 0.8333, 0.333], ["H", 1.0, 0.3333, 0.333], ["Ga", 0.0046, 0.5059, 0.9975], ["Ga", 0.1692, 0.8314, 0.9968], ["Ga", 0.9905, 0.9988, 0.0033], ["Ga", 0.163, 0.3328, 0.9998], ["Ga", 0.3334, 0.6705, 0.9976], ["Ga", 0.3266, 0.1624, 0.0025], ["Ga", 0.4933, 0.4893, 0.9998], ["Ga", 0.6547, 0.8251, 1.0], ["Ga", 0.4965, 0.0067, 0.9975], ["Ga", 0.6632, 0.3322, 0.0004], ["Ga", 0.8293, 0.6643, 0.0059], ["Ga", 0.8217, 0.1693, 0.9984], ["N", 0.168, 0.6691, 0.0134], ["N", 0.3271, 0.9966, 0.0136], ["N", 0.1605, 0.1647, 0.0148], ["N", 0.3315, 0.5005, 0.0122], ["N", 0.4958, 0.8377, 0.0128], ["N", 0.495, 0.3268, 0.0145], ["N", 0.6598, 0.6594, 0.0137], ["N", 0.8228, 0.9976, 0.0131], ["N", 0.6603, 0.1664, 0.0147], ["N", 0.8349, 0.5005, 0.013], ["N", 0.9993, 0.8328, 0.0119], ["N", 0.9953, 0.3339, 0.0116], ["Ga", 0.1676, 0.6674, 0.0533], ["Ga", 0.3333, 0.9988, 0.0537], ["Ga", 0.1668, 0.1675, 0.0548], ["Ga", 0.3329, 0.5008, 0.0532], ["Ga", 0.4984, 0.8346, 0.0531], ["Ga", 0.4998, 0.3323, 0.0544], ["Ga", 0.6643, 0.6658, 0.0546], ["Ga", 0.8305, 0.0003, 0.0538], ["Ga", 0.6652, 0.1655, 0.054], ["Ga", 0.8342, 0.4982, 0.0541], ["Ga", 0.0026, 0.8343, 0.0541], ["Ga", 0.9989, 0.3334, 0.0529], ["N", 0.0, 0.5, 0.0673], ["N", 0.1667, 0.8333, 0.0673], ["N", 0.0, 0.0, 0.0673], ["N", 0.1667, 0.3333, 0.0673], ["N", 0.3333, 0.6667, 0.0673], ["N", 0.3333, 0.1667, 0.0673], ["N", 0.5, 0.5, 0.0673], ["N", 0.6667, 0.8333, 0.0673], ["N", 0.5, 0.0, 0.0673], ["N", 0.6667, 0.3333, 0.0673], ["N", 0.8333, 0.6667, 0.0673], ["N", 0.8333, 0.1667, 0.0673], ["Ga", 0.0, 0.5, 0.1081], ["Ga", 0.1667, 0.8333, 0.1081], ["Ga", 0.0, 0.0, 0.1081], ["Ga", 0.1667, 0.3333, 0.1081], ["Ga", 0.3333, 0.6667, 0.1081], ["Ga", 0.3333, 0.1667, 0.1081], ["Ga", 0.5, 0.5, 0.1081], ["Ga", 0.6667, 0.8333, 0.1081], ["Ga", 0.5, 0.0, 0.1081], ["Ga", 0.6667, 0.3333, 0.1081], ["Ga", 0.8333, 0.6667, 0.1081], ["Ga", 0.8333, 0.1667, 0.1081], ["N", 0.1667, 0.6667, 0.1214], ["N", 0.3333, 1.0, 0.1214], ["N", 0.1667, 0.1667, 0.1214], ["N", 0.3333, 0.5, 0.1214], ["N", 0.5, 0.8333, 0.1214], ["N", 0.5, 0.3333, 0.1214], ["N", 0.6667, 0.6667, 0.1214], ["N", 0.8333, 1.0, 0.1214], ["N", 0.6667, 0.1667, 0.1214], ["N", 0.8333, 0.5, 0.1214], ["N", 0.0, 0.8333, 0.1214], ["N", 1.0, 0.3333, 0.1214], ["Ga", 0.1667, 0.6667, 0.1621], ["Ga", 0.3333, 1.0, 0.1621], ["Ga", 0.1667, 0.1667, 0.1621], ["Ga", 0.3333, 0.5, 0.1621], ["Ga", 0.5, 0.8333, 0.1621], ["Ga", 0.5, 0.3333, 0.1621], ["Ga", 0.6667, 0.6667, 0.1621], ["Ga", 0.8333, 1.0, 0.1621], ["Ga", 0.6667, 0.1667, 0.1621], ["Ga", 0.8333, 0.5, 0.1621], ["Ga", 0.0, 0.8333, 0.1621], ["Ga", 1.0, 0.3333, 0.1621], ["N", 0.0, 0.5, 0.1754], ["N", 0.1667, 0.8333, 0.1754], ["N", 0.0, 0.0, 0.1754], ["N", 0.1667, 0.3333, 0.1754], ["N", 0.3333, 0.6667, 0.1754], ["N", 0.3333, 0.1667, 0.1754], ["N", 0.5, 0.5, 0.1754], ["N", 0.6667, 0.8333, 0.1754], ["N", 0.5, 0.0, 0.1754], ["N", 0.6667, 0.3333, 0.1754], ["N", 0.8333, 0.6667, 0.1754], ["N", 0.8333, 0.1667, 0.1754], ["Ga", 0.0, 0.5, 0.2161], ["Ga", 0.1667, 0.8333, 0.2161], ["Ga", 0.0, 0.0, 0.2161], ["Ga", 0.1667, 0.3333, 0.2161], ["Ga", 0.3333, 0.6667, 0.2161], ["Ga", 0.3333, 0.1667, 0.2161], ["Ga", 0.5, 0.5, 0.2161], ["Ga", 0.6667, 0.8333, 0.2161], ["Ga", 0.5, 0.0, 0.2161], ["Ga", 0.6667, 0.3333, 0.2161], ["Ga", 0.8333, 0.6667, 0.2161], ["Ga", 0.8333, 0.1667, 0.2161], ["N", 0.1667, 0.6667, 0.2294], ["N", 0.3333, 1.0, 0.2294], ["N", 0.1667, 0.1667, 0.2294], ["N", 0.3333, 0.5, 0.2294], ["N", 0.5, 0.8333, 0.2294], ["N", 0.5, 0.3333, 0.2294], ["N", 0.6667, 0.6667, 0.2294], ["N", 0.8333, 1.0, 0.2294], ["N", 0.6667, 0.1667, 0.2294], ["N", 0.8333, 0.5, 0.2294], ["N", 0.0, 0.8333, 0.2294], ["N", 1.0, 0.3333, 0.2294], ["H", 0.3333, 1.0, 0.2506], ["H", 0.1667, 0.1667, 0.2506], ["H", 0.3333, 0.5, 0.2506], ["H", 0.5, 0.8333, 0.2506], ["H", 0.6667, 0.6667, 0.2506], ["H", 0.6667, 0.1667, 0.2506], ["H", 0.8333, 0.5, 0.2506], ["H", 0.0, 0.8333, 0.2506], ["H", 1.0, 0.3333, 0.2506], ["N", 0.0218, 0.5071, 0.6194], ["O", 0.2063, 0.1183, 0.8704], ["Sn", 0.787, 0.9867, 0.9459], ["Si", 0.3811, 0.8245, 0.7026], ["O", 0.2925, 0.2674, 0.8212], ["O", 0.0165, 0.3586, 0.6669], ["O", 0.948, 0.0404, 0.7839], ["O", 0.3148, 0.8838, 0.7247], ["Si", 0.6629, 0.6424, 0.8664], ["O", 0.7482, 0.0991, 0.775], ["O", 0.3199, 0.0583, 0.915], ["O", 0.7586, 0.848, 0.7037], ["Si", 0.5027, 0.4494, 0.9318], ["O", 0.4782, 0.9999, 0.8378], ["Si", 0.7192, 0.4763, 0.699], ["O", 0.1662, 0.7527, 0.8128], ["O", 0.8097, 0.3973, 0.6905], ["O", 0.0448, 0.5139, 0.8635], ["O", 0.4844, 0.1423, 0.6832], ["O", 0.7173, 0.2562, 0.8522], ["O", 0.7061, 0.7555, 0.8911], ["O", 0.1192, 0.117, 0.9194], ["O", 0.1641, 0.7828, 0.6267], ["N", 0.4546, 0.8957, 0.7719], ["O", 0.9773, 0.0171, 0.9637], ["Si", 0.7295, 0.7154, 0.7239], ["N", 0.1283, 0.1821, 0.667], ["Si", 0.3318, 0.8259, 0.6383], ["O", 0.6487, 0.2147, 0.9133], ["O", 0.0968, 0.2395, 0.7198], ["O", 0.4872, 0.4277, 0.9646], ["Si", 0.566, 0.1697, 0.834], ["O", 0.6959, 0.3371, 0.9637], ["N", 0.6438, 0.7958, 0.9612], ["N", 0.3577, 0.677, 0.627], ["O", 0.9218, 0.2227, 0.8185], ["N", 0.4546, 0.9788, 0.6245], ["O", 0.339, 0.6636, 0.7068], ["Si", 0.3859, 0.554, 0.7176], ["Si", 0.1824, 0.1779, 0.6343], ["N", 0.465, 0.2254, 0.8505], ["Si", 0.8492, 0.8664, 0.7823], ["N", 0.3179, 0.1645, 0.6241], ["O", 0.6934, 0.7386, 0.8384], ["Si", 0.4559, 0.8543, 0.8507], ["O", 0.2756, 0.4724, 0.743], ["Sn", 0.9112, 0.3814, 0.8357], ["N", 0.5509, 0.5519, 0.6248], ["Si", 0.6651, 0.878, 0.8937], ["O", 0.1695, 0.6538, 0.9122], ["Si", 0.6588, 0.8826, 0.6861], ["Sn", 0.488, 0.1657, 0.6425], ["O", 0.8581, 0.1909, 0.6213], ["Si", 0.2804, 0.1398, 0.8403], ["O", 0.5606, 0.7422, 0.6671], ["Si", 0.3217, 0.0066, 0.947], ["O", 0.0281, 0.0571, 0.6215], ["O", 0.1625, 0.2909, 0.9629], ["Sn", 0.6339, 0.3483, 0.8868], ["Si", 0.1896, 0.6024, 0.8816], ["O", 0.7543, 0.0268, 0.6698], ["O", 0.1892, 0.9959, 0.8232], ["Si", 0.0012, 0.6281, 0.6369], ["N", 0.6813, 0.8456, 0.7919], ["Si", 0.1896, 0.6804, 0.946], ["Sn", 0.1682, 0.4835, 0.6388], ["Si", 0.6518, 0.1934, 0.9471], ["O", 0.22, 0.9297, 0.7723], ["Si", 0.2151, 0.2609, 0.6972], ["N", 0.7082, 0.5062, 0.8324], ["O", 0.3259, 0.431, 0.6927], ["Si", 0.6731, 0.5025, 0.637], ["Si", 0.4908, 0.7194, 0.9407], ["N", 0.4645, 0.137, 0.7447], ["Si", 0.8169, 0.5794, 0.8028], ["O", 0.3067, 0.1939, 0.7079], ["O", 0.8052, 0.8054, 0.7516], ["N", 0.202, 0.8395, 0.9568], ["N", 0.4644, 0.5757, 0.9222], ["O", 0.5851, 0.3593, 0.7183], ["Si", 0.2612, 0.1573, 0.9019], ["N", 0.0088, 0.3218, 0.7671], ["O", 0.0509, 0.4488, 0.7155], ["Si", 0.3817, 0.4825, 0.8928], ["O", 0.6473, 0.4723, 0.9186], ["O", 0.6888, 0.5015, 0.7797], ["Si", 0.9732, 0.4545, 0.688], ["N", 0.7743, 0.1482, 0.9599], ["N", 0.8503, 0.6292, 0.6271], ["N", 0.9297, 0.7743, 0.7977], ["O", 0.0877, 0.5942, 0.7601], ["O", 0.5395, 0.8402, 0.9163], ["O", 0.6489, 0.8339, 0.6185], ["Si", 0.9148, 0.1705, 0.7864], ["Si", 0.1318, 0.1427, 0.9521], ["Sn", 0.4865, 0.4211, 0.8284], ["O", 0.8138, 0.3754, 0.7501], ["O", 0.6037, 0.9094, 0.8665], ["N", 0.3422, 0.6872, 0.9582], ["O", 0.589, 0.2091, 0.8016], ["Si", 0.1245, 0.8621, 0.8012], ["O", 0.2426, 0.4892, 0.8854], ["Si", 0.9539, 0.4506, 0.7693], ["O", 0.1912, 0.3307, 0.6201], ["Sn", 0.2499, 0.6545, 0.79], ["O", 0.8061, 0.0096, 0.9057], ["N", 0.7419, 0.5373, 0.8613], ["Sn", 0.9313, 0.1423, 0.6528], ["Si", 0.5785, 0.7195, 0.8151], ["N", 0.3753, 0.3301, 0.9073], ["O", 0.3129, 0.7493, 0.8672], ["O", 0.641, 0.4739, 0.6697], ["N", 0.486, 0.0635, 0.9596], ["Si", 0.539, 0.696, 0.635], ["O", 0.2553, 0.106, 0.964], ["O", 0.5506, 0.9126, 0.7035], ["Si", 0.3632, 0.9631, 0.7555], ["O", 0.4907, 0.5645, 0.8027], ["O", 0.3232, 0.8289, 0.6714], ["Si", 0.1069, 0.3714, 0.7375], ["O", 0.0369, 0.6022, 0.6694], ["Sn", 0.6267, 0.3082, 0.7646], ["Si", 0.455, 0.1992, 0.7123], ["N", 0.4875, 0.5269, 0.8646], ["O", 0.4643, 0.7622, 0.8255], ["N", 0.9056, 0.4839, 0.8019], ["O", 0.0526, 0.5555, 0.9613], ["N", 0.8024, 0.6264, 0.7138], ["N", 0.6423, 0.3427, 0.6239], ["Si", 0.6171, 0.9434, 0.7786], ["O", 0.5487, 0.6254, 0.7259]]}, "definitions": "The barrier for holes is the channel's valence edge less the insulator's, and that for electrons is the insulator's conduction edge less the channel's. By our own rule, the glass's valence edge passes over one filled level for every 20 anions, which in oxides usually puts it 0.2 to 0.7 eV under the highest, and with nitrogen can put it further. Its conduction edge passes over up to as many empty levels that are spread over fewer than ten atoms.", "notes_on_the_results": {"why_null": "Most of this design's stacks have no gap, so charge can cross their interfaces and pin the line-up. The mean barriers are left null, as are those of each stack with no gap."}, "run_times": ["r²SCAN and HSE06 on the channel's crystal (4 atoms): 11 s on 16 vCPUs (Intel Xeon).", "melt, quench and vibrations of the glass with PET-MAD, 6 runs (123 atoms): 2,297 to 3,417 s each on 4 vCPUs (AMD EPYC).", "r²SCAN relaxation of the glass in the DFT code, 4 runs (123 atoms): 362 to 623 s each on 16 vCPUs (Intel Xeon).", "levels of the glass in the DFT code, once with HSE06 and twice with dielectric-dependent PBE0, 4 runs (123 atoms): 435 to 542 s each on 16 vCPUs (Intel Xeon).", "r²SCAN relaxation of the glass in the DFT code, with no result, 2 runs: 536 to 1,487 s each on 16 vCPUs (Intel Xeon).", "melt and quench of the insulator on the channel with PET-MAD, 10 runs (299 atoms): 1,091 to 2,646 s each on 16 vCPUs (AMD EPYC, Intel Xeon).", "r²SCAN relaxation of the stack in the DFT code, 10 runs (389 atoms): 500 to 1,036 s each on 16 vCPUs (Intel Xeon)."]}